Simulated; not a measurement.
{"title": "Further dissociation, on bare Ge(100), with buckled dimers (p(2×2)): first AlMe₃ monomer dissociates at its bond to Me; and in this step the fragment gives Me to the face", "sort": "further dissociation", "process": "Steps of this sort occur in chemical vapour and atomic layer deposition. These molecules and this surface are one of many combinations that were calculated for comparison, and need not be a working process.", "equation": "AlMe₂* → AlMe* + Me*", "notation": "A star marks what is bound to the surface. Me is methyl.", "surface": "bare Ge(100), with buckled dimers (p(2×2)), carrying the product of AlMe₃ → AlMe₂* + Me*. Its Al atom is bonded to two Ge of the face's own", "molecules": ["AlMe₃, trimethylaluminium (TMA)"], "series": [{"series": "on several surfaces: first AlMe₃ monomer dissociates at its bond to Me; and in this step the fragment gives Me to the face", "what_changes": "the surface", "here": "bare Ge(100), with buckled dimers (p(2×2))"}, {"series": "on bare Ge(100), with buckled dimers (p(2×2)): first MMe₃ dissociates at its bond to Me; and in this step the fragment gives Me to the face", "what_changes": "the central atom M", "here": "Al"}, {"series": "on bare Ge(100), with buckled dimers (p(2×2)): AlMe₃ monomer loses one Me after another, the first as it arrives from the gas", "what_changes": "the number of ligands already lost", "here": 1}], "method": {"slab": "The slab was cut from the bulk crystal, with 7 atomic layers and an H-capped back. The lowest 2 layers and their H are held. The cell has r²SCAN+rVV10's own lattice constants. The p(2×2) buckling stands in for the real face's closely related c(4×2). For this record DFT relaxed all but the 32 held atoms of the slab's 85 (AlGe₅₆C₃H₂₅), in a periodic cell of 11.31 by 11.31 Å at 90° (1.28 nm²) that is 27.5 Å high.", "dft": "Plane-wave PAW DFT in our DFT code, with a cutoff of 510 eV (around which the plane waves fade out), a 2×2 mesh of k-points shifted from Γ by 0.5 and 0.5 of a step, Gaussian smearing of 0.01 eV and a dipole correction. Structures were converged on r²SCAN+rVV10's own forces, to 0.03 eV/Å unless a doubt says otherwise, by our optimiser, in which a learned potential only chooses the next point. Each energy is then a single point with a search for lower electronic states, magnetic ones included. The values in HSE06-D3(BJ), rev-vdW-DF2 and RPBE are such single points on r²SCAN+rVV10's structures, and not those methods' own minima or saddles. RPBE has no dispersion term, so can put a state that dispersion binds, as it does a large adsorbed molecule, far too high.", "search": "Paths were searched with the potential PET-MAD (PET-MAD-S 1.6, learned from r²SCAN without spin), with D3(BJ) added. From 3 choices of reacting atoms it relaxed 198 poses with the bonds half made, tried to climb from 18 of them to saddles, and drove the bonds from 20 other starts, and found 20 paths, repeats included. The choices were of these sorts: towards a Ge atom bonded to three Ge; towards a Ge atom bonded to three Ge, with the Al brought to a Ge atom bonded to three Ge. A second learned potential made 134 further searches for saddles. 6 of the lowest paths were then tried in DFT. The record gives one that runs downhill from the gas if there is one, and otherwise the lowest, preferring those without side reactions. Each saddle has a negative curvature in DFT, and was followed down on both sides. A lower path, or another reaction altogether, may exist.", "zero_point_terms": "They are harmonic, from the vibrations of 20 atoms at and around the reacting bonds, with all the others held. Each is for r²SCAN+rVV10's own states, and needn't suit a method whose value is between others.", "warnings": "The optimiser's points go through the program's interface for dynamics, which can warn of a trajectory's energy whenever the search jumps to an unrelated structure. A real change of electronic state at a given structure shows against its single point, and is then listed as a doubt."}, "known_errors": ["This sort of step hasn't been checked against measurements. Where 17 of our saddles' energies from the gas were set against experiments, mostly for small molecules on silicon and metals, r²SCAN+rVV10 was off by 0.38 eV on average (70% of their mean size), and too low in 16. On the same structures the error was 0.30 eV (55%) in rev-vdW-DF2, 0.28 eV (51%) in RPBE.", "In 97 random steps of this kind, searched with one potential, a second search with twice the tries found a path more than 0.1 eV lower, or one with no barrier, in 16, where barriers averaged 0.9 eV. Three slower ones hadn't ended, and neither search can find a mechanism that wasn't among its routes.", "On our structures, mostly of non-metals, VASP's single points repeated 133 of r²SCAN+rVV10's barriers to 0.008 eV on average (1% of their mean size), and 159 reaction energies to 0.012 eV (1%). A finer k-mesh moved such values by under 0.01 eV on average (under 1%), and by 0.17 eV at most.", "Energies are electronic ones, extrapolated to no smearing, with no zero-point, thermal or entropy terms and no spin–orbit coupling. They hold for this slab and coverage, and the slab's size wasn't varied for this case."], "reacting_bonds": {"site_and_mechanism": "towards a Ge atom bonded to three Ge, with the Al brought to a Ge atom bonded to three Ge (as the search began, since a pair that it drew together doesn't meet on the path)", "bonds_to_form": ["C82–Ge53"], "bonds_to_break": ["Al73–C82"], "pairs_that_the_search_drew_together": ["Al73–Ge51"], "bonds_free_to_break_or_stay": ["Ge51–Ge56"]}, "outcome": "One saddle was found on the path.", "values": [{"quantity": "barrier", "definition": "The energy of the saddle less that of the surface before the step.", "eV": {"r²SCAN+rVV10": 0.78, "HSE06-D3(BJ)": 0.81, "rev-vdW-DF2": 0.73, "RPBE": 0.84}, "agreement": "The slab's 3 methods with dispersion span 0.08 eV, or 10% of r²SCAN+rVV10's value.", "zero_point_term_to_add_eV": {"r²SCAN+rVV10": -0.02}}, {"quantity": "reverse barrier", "definition": "The energy of the saddle less that of the path's end.", "eV": {"r²SCAN+rVV10": 1.03, "HSE06-D3(BJ)": 1.04, "rev-vdW-DF2": 0.83, "RPBE": 0.86}, "agreement": "The slab's 3 methods with dispersion span 0.21 eV, or 20% of r²SCAN+rVV10's value.", "zero_point_term_to_add_eV": {"r²SCAN+rVV10": -0.06}}, {"quantity": "reaction energy", "definition": "The energy of the path's end less that of the surface before the step. It's negative where the step releases energy. The product is the minimum in which this path ends, and may not be the lowest.", "eV": {"r²SCAN+rVV10": -0.26, "HSE06-D3(BJ)": -0.23, "rev-vdW-DF2": -0.11, "RPBE": -0.03}, "agreement": "The slab's 3 methods with dispersion agree on the sign, and span 0.15 eV, or 58% of r²SCAN+rVV10's value.", "zero_point_term_to_add_eV": {"r²SCAN+rVV10": 0.05}}, {"quantity": "reaction energy to the lowest product found", "definition": "The same equation's energy, to the lowest product of a separate search over sites and conformers, which a learned potential proposed and DFT relaxed. No path to that product was calculated. This case's series take this value. Its route or site, before it relaxed: towards a Ge atom bonded to three Ge. In it Ge51 is bonded to C78, Ge44, Ge43 and Ge56; Al73 is bonded to C82, Ge56, Ge49 and Ge41; C78 is bonded to H79, H81, H80 and Ge51.", "eV": {"r²SCAN+rVV10": -0.58, "HSE06-D3(BJ)": -0.6, "rev-vdW-DF2": -0.38, "RPBE": -0.3}, "agreement": "The slab's 3 methods with dispersion agree on the sign, and span 0.22 eV, or 38% of r²SCAN+rVV10's value. RPBE, without dispersion, has the same sign as r²SCAN+rVV10."}], "rate_constants": {"about": "log₁₀ of rates in s⁻¹ over one saddle at one site, by harmonic transition-state theory. Each takes its method's energies, and r²SCAN+rVV10's quantum vibrations of the atoms that the zero-point terms cover, with those under 50 cm⁻¹ raised to that. The spread is that of the methods with dispersion. It isn't the whole error, since tunnelling, other paths, anharmonic motion and the other atoms' entropy are left out. None is given where a barrier is too low for the theory, or from a molecule that the method binds by under 3kT. They haven't been checked against measurements, and aren't rates of growth or etching.", "tables": [{"of": "From the surface before the step over the saddle.", "rates": [{"celsius": 100, "log10_per_second": {"r²SCAN+rVV10": 1.8, "HSE06-D3(BJ)": 1.4, "rev-vdW-DF2": 2.5, "RPBE": 1.0}, "spread_in_decades": 1.1}, {"celsius": 200, "log10_per_second": {"r²SCAN+rVV10": 4.0, "HSE06-D3(BJ)": 3.7, "rev-vdW-DF2": 4.5, "RPBE": 3.4}, "spread_in_decades": 0.8}, {"celsius": 300, "log10_per_second": {"r²SCAN+rVV10": 5.4, "HSE06-D3(BJ)": 5.1, "rev-vdW-DF2": 5.9, "RPBE": 4.9}, "spread_in_decades": 0.8}, {"celsius": 400, "log10_per_second": {"r²SCAN+rVV10": 6.4, "HSE06-D3(BJ)": 6.2, "rev-vdW-DF2": 6.8, "RPBE": 6.0}, "spread_in_decades": 0.6}]}, {"of": "Backwards from the path's end over the saddle.", "rates": [{"celsius": 100, "log10_per_second": {"r²SCAN+rVV10": -0.2, "HSE06-D3(BJ)": -0.4, "rev-vdW-DF2": 2.4, "RPBE": 2.0}, "spread_in_decades": 2.8}, {"celsius": 200, "log10_per_second": {"r²SCAN+rVV10": 2.6, "HSE06-D3(BJ)": 2.5, "rev-vdW-DF2": 4.7, "RPBE": 4.4}, "spread_in_decades": 2.2}, {"celsius": 300, "log10_per_second": {"r²SCAN+rVV10": 4.5, "HSE06-D3(BJ)": 4.4, "rev-vdW-DF2": 6.2, "RPBE": 6.0}, "spread_in_decades": 1.8}, {"celsius": 400, "log10_per_second": {"r²SCAN+rVV10": 5.8, "HSE06-D3(BJ)": 5.7, "rev-vdW-DF2": 7.3, "RPBE": 7.0}, "spread_in_decades": 1.6}]}]}, "notes": ["HSE06-D3(BJ)'s values are less sure, since the program warned of the saddle (dispersion reference change)."], "states": {"about": "All of these are r²SCAN+rVV10's, unless a key names another method. An atom's number is its place in the cell, and a bonded neighbour is any atom within about 1.3 times the sum of the covalent radii, which at a saddle can be a mere contact. Energies count from the surface before the step, with any arriving gas far away. An imaginary wavenumber is from DFT's curvature along a direction that the optimiser's model gave, so its size is a lower limit. Bader's charges are left out where their basins were doubtful, and on a slab with covalent bonds between like atoms, where their signs can mislead. Löwdin's are on another scale, and are too positive by the electrons that their orbitals miss, as their mean shows. A slab's gap and edges are those of the whole thin slab at its k-points, surface states and underside included, so they aren't the material's own. Those points omit Γ, so they can overstate even the slab's gap, and serve only to compare states. The dipole is the whole cell's, and is positive where its positive end is on top.", "in_order": [{"state": "the surface before the step", "is": "a minimum", "energy_eV": 0.0, "lengths_Å": {"C82–Ge53": 4.43, "Al73–C82": 1.96, "Al73–Ge51": 4.4, "Ge51–Ge56": 2.48}, "bonded_neighbours_Å": {"Ge51": "Ge43 2.42, Ge44 2.42, Ge56 2.48", "Ge53": "Ge45 2.43, Ge46 2.44, Ge50 2.51", "Ge56": "Ge51 2.48, Ge48 2.50, Ge41 2.51, Al73 2.71", "Al73": "C82 1.96, C78 1.96, Ge49 2.61, Ge56 2.71", "C82": "H85 1.09, H84 1.09, H83 1.10, Al73 1.96"}, "loewdin_charges_e": {"Ge51": 0.2, "Ge53": 0.2, "Ge56": -0.13, "Al73": 0.81, "C82": -0.83, "mean of all atoms": 0.03}, "gap_eV": {"r²SCAN+rVV10": 0.54, "HSE06-D3(BJ)": 0.89}, "band_edges_from_the_vacuum_eV": {"r²SCAN+rVV10": {"highest_filled": -4.87, "lowest_empty": -4.33}, "HSE06-D3(BJ)": {"highest_filled": -5.03, "lowest_empty": -4.14}}, "dipole_e_Å": -0.06}, {"state": "the path's start", "is": "a minimum", "energy_eV": 0.0, "lengths_Å": {"C82–Ge53": 4.42, "Al73–C82": 1.96, "Al73–Ge51": 4.41, "Ge51–Ge56": 2.48}}, {"state": "the saddle", "is": "a saddle", "energy_eV": 0.78, "lengths_Å": {"C82–Ge53": 2.44, "Al73–C82": 2.3, "Al73–Ge51": 4.51, "Ge51–Ge56": 2.47}, "angles_deg": {"Al73–C82–Ge53": 159}, "imaginary_wavenumber_per_cm": 369, "bonded_neighbours_Å": {"Ge51": "Ge44 2.42, Ge43 2.42, Ge56 2.47", "Ge53": "C82 2.44, Ge46 2.45, Ge45 2.47, Ge50 2.75", "Ge56": "Ge51 2.47, Ge48 2.48, Ge41 2.51, Al73 2.55", "Al73": "C78 1.95, C82 2.30, Ge56 2.55, Ge49 2.73", "C82": "H85 1.08, H83 1.08, H84 1.09, Al73 2.30, Ge53 2.44"}, "loewdin_charges_e": {"Ge51": 0.21, "Ge53": 0.19, "Ge56": -0.15, "Al73": 0.75, "C82": -0.72, "mean of all atoms": 0.03}, "gap_eV": {"r²SCAN+rVV10": 0.57, "HSE06-D3(BJ)": 0.91}, "dipole_e_Å": 0.14}, {"state": "the path's end", "is": "a minimum", "energy_eV": -0.26, "lengths_Å": {"C82–Ge53": 1.98, "Al73–C82": 4.54, "Al73–Ge51": 4.29, "Ge51–Ge56": 2.48}, "bonded_neighbours_Å": {"Ge51": "Ge43 2.42, Ge44 2.42, Ge56 2.48", "Ge53": "C82 1.98, Ge45 2.46, Ge46 2.48, Ge50 2.58", "Ge56": "Ge51 2.48, Ge48 2.50, Ge41 2.52, Al73 2.52", "Al73": "C78 1.94, Ge49 2.46, Ge56 2.52, Ge41 2.93", "C82": "H84 1.09, H85 1.09, H83 1.09, Ge53 1.98"}, "loewdin_charges_e": {"Ge51": 0.2, "Ge53": 0.27, "Ge56": -0.15, "Al73": 0.67, "C82": -0.67, "mean of all atoms": 0.03}, "gap_eV": {"r²SCAN+rVV10": 0.59, "HSE06-D3(BJ)": 0.93}, "dipole_e_Å": 0.18}]}, "structures": {"about": "Positions in Å of the reacting groups and the atoms that hold them, with the vacuum along +z. The slab is periodic in its plane, so two bonded atoms may be printed a cell apart. The minima and saddles are r²SCAN+rVV10's.", "the path's start": "Ge41 4.37 4.15 13.89; Ge43 4.06 -1.47 14.07; Ge44 7.04 1.52 13.96; Ge45 -1.54 4.29 14.02; Ge46 1.44 7.22 14.06; Ge48 1.52 1.47 14.11; Ge49 6.02 5.13 15.45; Ge50 -2.44 8.05 15.67; Ge51 4.94 0.66 14.82; Ge53 -0.72 6.41 14.87; Ge56 3.37 2.47 15.45; Al73 4.31 4.29 17.23; C78 5.12 3.34 18.73; C82 2.77 5.48 17.42; H83 2.00 4.99 18.02; H84 3.03 6.42 17.91; H85 2.32 5.74 16.46", "the saddle": "Ge41 4.34 4.14 13.78; Ge43 4.08 -1.47 14.04; Ge44 7.06 1.54 13.98; Ge45 -1.53 4.31 14.10; Ge46 1.41 7.24 13.89; Ge48 1.46 1.41 14.06; Ge49 5.83 5.15 15.46; Ge50 -2.34 7.94 15.86; Ge51 4.98 0.63 14.83; Ge53 -0.35 6.17 15.22; Ge56 3.35 2.42 15.32; Al73 3.62 4.41 16.89; C78 3.78 4.43 18.84; C82 1.52 5.22 16.47; H83 1.05 4.58 17.21; H84 1.81 6.23 16.73; H85 1.66 4.84 15.46", "the path's end": "Ge41 4.35 4.16 13.79; Ge43 4.05 -1.51 14.07; Ge44 7.06 1.49 13.90; Ge45 -1.51 4.37 14.03; Ge46 1.33 7.16 14.12; Ge48 1.46 1.43 14.10; Ge49 6.13 5.07 15.30; Ge50 -2.43 8.04 15.75; Ge51 5.00 0.59 14.81; Ge53 -0.62 6.24 15.35; Ge56 3.40 2.42 15.34; Al73 4.24 4.36 16.71; C78 3.28 5.40 18.04; C82 -0.12 5.57 17.13; H83 -1.03 5.31 17.68; H84 0.41 6.35 17.69; H85 0.52 4.69 17.05"}, "run_times": ["search for the lowest product with the learned potential PET-MAD and D3(BJ), 2 runs (85 atoms): 265 to 329 s each on 16 vCPUs (AMD EPYC, Intel Xeon).", "first guesses at the step's saddles with the learned potential PET-MAD and D3(BJ), 2 runs (85 atoms): 258 to 262 s each on 16 vCPUs (AMD EPYC, Intel Xeon).", "relaxations with a learned potential, and not DFT, 2 runs (85 atoms): 9 to 46 s each on one shared H100.", "checks of the proposed structures with the learned potential PET-MAD and D3(BJ), 3 runs (85 atoms): 15 to 55 s each on 8 vCPUs (AMD EPYC).", "r²SCAN+rVV10 relaxation in our DFT code, with the learned potential PET-MAD choosing the steps, 10 runs (72 to 85 atoms): 42 to 240 s each on 16 vCPUs (AMD EPYC, Intel Xeon).", "r²SCAN+rVV10 single point in our DFT code, with a search for lower electronic states, 13 runs (72 to 85 atoms): 122 to 583 s each on 16 vCPUs (AMD EPYC, AMD EPYC 9755, Intel Xeon, Intel Xeon 6975P-C).", "r²SCAN+rVV10 relaxation of a molecule in our DFT code, with the learned potential PET-MAD choosing the steps (13 atoms): 20 s on 8 vCPUs (AMD EPYC).", "r²SCAN+rVV10 single point of a molecule in our DFT code, with a search for lower electronic states (13 atoms): 33 s on 8 vCPUs (AMD EPYC).", "search for the step's paths with the learned potential PET-MAD and D3(BJ) (85 atoms): 1,779 s on 16 vCPUs (Intel Xeon).", "searches for saddles and their ends with a learned potential, and not DFT, 3 runs (85 atoms): 20 to 202 s each on one shared H100.", "turning groups about their bonds, with no energies: 2 s on 4 vCPUs (AMD EPYC).", "r²SCAN+rVV10 search for saddles and their ends in our DFT code, with the learned potential PET-MAD choosing the steps (85 atoms): 2,842 s on 16 vCPUs (Intel Xeon).", "rev-vdW-DF2 single point in our DFT code, with a search for lower electronic states, 2 runs (85 atoms): 233 to 239 s each on 16 vCPUs (AMD EPYC, Intel Xeon).", "RPBE single point in our DFT code, with a search for lower electronic states, 2 runs (85 atoms): 103 to 143 s each on 16 vCPUs (AMD EPYC).", "HSE06-D3(BJ) single point in our DFT code, with a search for lower electronic states, 2 runs (85 atoms): 25 s each on one H100.", "rev-vdW-DF2 single points on 2 structures in our DFT code, with a search for lower electronic states (85 atoms): 232 s on 16 vCPUs (AMD EPYC).", "RPBE single points on 2 structures in our DFT code, with a search for lower electronic states (85 atoms): 326 s on 16 vCPUs (Intel Xeon).", "HSE06-D3(BJ) single points on 2 structures in our DFT code, with a search for lower electronic states (85 atoms): 46 s on one H100.", "r²SCAN+rVV10 force constants by finite differences in our DFT code, 3 runs (85 atoms): 1,469 to 2,585 s each on 16 vCPUs (AMD EPYC)."]}